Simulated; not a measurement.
{"series": "Responses to fields and strains: Wurtzites with 9 Be on cation sites and 3 anion vacancies, in a cell of 48 formula units, stress-free", "what_changes": "the host", "about": "These values are gathered from the members' own records, and the series may have further members that aren't given here. A pair of members is compared in the methods that have both. The methods disagree on it if two put it in opposite orders, each by more than any stated margin, and it's otherwise too close to tell if one is within that margin. Signs are counted likewise. A percentage is null where the mean size is within the margin. Agreement between methods doesn't show that they're right.", "quantities": [{"quantity": "the wurtzite phase's static permittivity along c", "methods_and_checks": [{"for": ["AlN", "Al0.75Sc0.25N", "Al0.67Sc0.33N"], "about": "DFT, for one domain at 0 K, from structures that the learned potential PET-MAD proposed. Each functional has its own relaxations. Against measurements, the static permittivity of stress-free cells in r²SCAN+rVV10 had errors of −35 to +15% (9 values) in AlN and its alloys."}, {"for": ["GaN"], "about": "DFT, for one domain at 0 K, from structures that the learned potential PET-MAD proposed. Each functional has its own relaxations. Against measurements, the static permittivity of stress-free cells in r²SCAN+rVV10 had errors of +0 to +1% (2 values) in GaN."}], "members": [{"member": "AlN", "r²SCAN+rVV10": 9.11, "r²SCAN": 9.1, "PBEsol": 9.74, "LDA": 9.49, "HSE06": 8.98}, {"member": "GaN", "r²SCAN+rVV10": 10.37, "r²SCAN": 10.43, "PBEsol": 10.96, "LDA": 10.57, "HSE06": 10.11}, {"member": "Al0.75Sc0.25N", "r²SCAN+rVV10": 14.22, "r²SCAN": 14.26, "PBEsol": 15.28, "LDA": 15.02, "HSE06": 13.97}, {"member": "Al0.67Sc0.33N", "r²SCAN+rVV10": 15.75, "r²SCAN": 15.75, "PBEsol": 17.16, "LDA": 16.94, "HSE06": 15.53}], "agreement": {"margin": 0.05, "all methods": {"on_each_member's_sign": {"agree": 4, "disagree": 0}, "on_each_pair's_order": {"agree": 6, "disagree": 0}}, "r²SCAN against r²SCAN+rVV10": {"on_each_member's_sign": {"agree": 4, "disagree": 0}, "on_each_pair's_order": {"agree": 6, "disagree": 0}, "mean_difference": 0.0225, "mean_absolute_difference_as_percent_of_the_mean_size": 0.2, "mean_absolute_difference_in_changes_between_members_as_percent_of_their_mean_size": 1.1}, "PBEsol against r²SCAN+rVV10": {"on_each_member's_sign": {"agree": 4, "disagree": 0}, "on_each_pair's_order": {"agree": 6, "disagree": 0}, "mean_difference": 0.923, "mean_absolute_difference_as_percent_of_the_mean_size": 7.5, "mean_absolute_difference_in_changes_between_members_as_percent_of_their_mean_size": 12.2}, "LDA against r²SCAN+rVV10": {"on_each_member's_sign": {"agree": 4, "disagree": 0}, "on_each_pair's_order": {"agree": 6, "disagree": 0}, "mean_difference": 0.643, "mean_absolute_difference_as_percent_of_the_mean_size": 5.2, "mean_absolute_difference_in_changes_between_members_as_percent_of_their_mean_size": 14.3}, "HSE06 against r²SCAN+rVV10": {"on_each_member's_sign": {"agree": 4, "disagree": 0}, "on_each_pair's_order": {"agree": 6, "disagree": 0}, "mean_difference": -0.215, "mean_absolute_difference_as_percent_of_the_mean_size": 1.7, "mean_absolute_difference_in_changes_between_members_as_percent_of_their_mean_size": 1.8}}}, {"quantity": "the wurtzite phase's e33, in C/m²", "methods_and_checks": [{"for": ["AlN", "Al0.75Sc0.25N", "Al0.67Sc0.33N"], "about": "DFT, for one domain at 0 K, from structures that the learned potential PET-MAD proposed. Each functional has its own relaxations. Against measurements, the constants e of stress-free cells in r²SCAN+rVV10 had errors of −13 to +24% (14 values) in AlN and its alloys."}, {"for": ["GaN"], "about": "DFT, for one domain at 0 K, from structures that the learned potential PET-MAD proposed. Each functional has its own relaxations. This quantity wasn't checked against measurements in GaN."}], "members": [{"member": "AlN", "r²SCAN+rVV10": 1.39, "r²SCAN": 1.34, "PBEsol": 1.47, "LDA": 1.52, "HSE06": 1.39}, {"member": "GaN", "r²SCAN+rVV10": 0.76, "r²SCAN": 0.71, "PBEsol": 0.73, "LDA": 0.78, "HSE06": 0.76}, {"member": "Al0.75Sc0.25N", "r²SCAN+rVV10": 2.55, "r²SCAN": 2.51, "PBEsol": 2.71, "LDA": 2.81, "HSE06": 2.56}, {"member": "Al0.67Sc0.33N", "r²SCAN+rVV10": 2.71, "r²SCAN": 2.66, "PBEsol": 2.92, "LDA": 3.03, "HSE06": 2.72}], "agreement": {"margin": 0.015, "all methods": {"on_each_member's_sign": {"agree": 4, "disagree": 0}, "on_each_pair's_order": {"agree": 6, "disagree": 0}}, "r²SCAN against r²SCAN+rVV10": {"on_each_member's_sign": {"agree": 4, "disagree": 0}, "on_each_pair's_order": {"agree": 6, "disagree": 0}, "mean_difference": -0.0475, "mean_absolute_difference_as_percent_of_the_mean_size": 2.6, "mean_absolute_difference_in_changes_between_members_as_percent_of_their_mean_size": 0.4}, "PBEsol against r²SCAN+rVV10": {"on_each_member's_sign": {"agree": 4, "disagree": 0}, "on_each_pair's_order": {"agree": 6, "disagree": 0}, "mean_difference": 0.105, "mean_absolute_difference_as_percent_of_the_mean_size": 6.5, "mean_absolute_difference_in_changes_between_members_as_percent_of_their_mean_size": 11.4}, "LDA against r²SCAN+rVV10": {"on_each_member's_sign": {"agree": 4, "disagree": 0}, "on_each_pair's_order": {"agree": 6, "disagree": 0}, "mean_difference": 0.183, "mean_absolute_difference_as_percent_of_the_mean_size": 9.9, "mean_absolute_difference_in_changes_between_members_as_percent_of_their_mean_size": 14.7}, "HSE06 against r²SCAN+rVV10": {"on_each_member's_sign": {"agree": 4, "disagree": 0}, "on_each_pair's_order": {"agree": 6, "disagree": 0}, "mean_difference": 0.005, "mean_absolute_difference_as_percent_of_the_mean_size": 0.3, "mean_absolute_difference_in_changes_between_members_as_percent_of_their_mean_size": 0.6}}}, {"quantity": "the wurtzite phase's d33 with its plane clamped, in pm/V", "methods_and_checks": [{"for": ["AlN", "Al0.75Sc0.25N", "Al0.67Sc0.33N"], "about": "DFT, for one domain at 0 K, from structures that the learned potential PET-MAD proposed. Each functional has its own relaxations. Against measurements, the constants d of stress-free cells in r²SCAN+rVV10 had errors of −22 to +28% (9 values) in AlN and its alloys."}, {"for": ["GaN"], "about": "DFT, for one domain at 0 K, from structures that the learned potential PET-MAD proposed. Each functional has its own relaxations. This quantity wasn't checked against measurements in GaN."}], "members": [{"member": "AlN", "r²SCAN+rVV10": 4.27, "r²SCAN": 4.12, "PBEsol": 4.91, "LDA": 4.87, "HSE06": 4.29}, {"member": "GaN", "r²SCAN+rVV10": 2.17, "r²SCAN": 2.06, "PBEsol": 2.2, "LDA": 2.21, "HSE06": 2.17}, {"member": "Al0.75Sc0.25N", "r²SCAN+rVV10": 14.27, "r²SCAN": 14.0, "PBEsol": 17.25, "LDA": 17.39, "HSE06": 14.41}, {"member": "Al0.67Sc0.33N", "r²SCAN+rVV10": 15.79, "r²SCAN": 15.41, "PBEsol": 19.51, "LDA": 19.67, "HSE06": 15.92}], "agreement": {"margin": 0.05, "all methods": {"on_each_member's_sign": {"agree": 4, "disagree": 0}, "on_each_pair's_order": {"agree": 6, "disagree": 0}}, "r²SCAN against r²SCAN+rVV10": {"on_each_member's_sign": {"agree": 4, "disagree": 0}, "on_each_pair's_order": {"agree": 6, "disagree": 0}, "mean_difference": -0.227, "mean_absolute_difference_as_percent_of_the_mean_size": 2.5, "mean_absolute_difference_in_changes_between_members_as_percent_of_their_mean_size": 1.8}, "PBEsol against r²SCAN+rVV10": {"on_each_member's_sign": {"agree": 4, "disagree": 0}, "on_each_pair's_order": {"agree": 6, "disagree": 0}, "mean_difference": 1.84, "mean_absolute_difference_as_percent_of_the_mean_size": 20.2, "mean_absolute_difference_in_changes_between_members_as_percent_of_their_mean_size": 26.4}, "LDA against r²SCAN+rVV10": {"on_each_member's_sign": {"agree": 4, "disagree": 0}, "on_each_pair's_order": {"agree": 6, "disagree": 0}, "mean_difference": 1.91, "mean_absolute_difference_as_percent_of_the_mean_size": 20.9, "mean_absolute_difference_in_changes_between_members_as_percent_of_their_mean_size": 27.6}, "HSE06 against r²SCAN+rVV10": {"on_each_member's_sign": {"agree": 4, "disagree": 0}, "on_each_pair's_order": {"agree": 6, "disagree": 0}, "mean_difference": 0.0725, "mean_absolute_difference_as_percent_of_the_mean_size": 0.8, "mean_absolute_difference_in_changes_between_members_as_percent_of_their_mean_size": 1.0}}}, {"quantity": "the wurtzite phase's thickness coupling kt², in %", "methods_and_checks": [{"for": ["AlN", "Al0.75Sc0.25N", "Al0.67Sc0.33N"], "about": "DFT, for one domain at 0 K, from structures that the learned potential PET-MAD proposed. Each functional has its own relaxations. Against measurements, the coupling of stress-free cells in r²SCAN+rVV10 had errors of −4 to +94% (7 values) in AlN and its alloys."}, {"for": ["GaN"], "about": "DFT, for one domain at 0 K, from structures that the learned potential PET-MAD proposed. Each functional has its own relaxations. This quantity wasn't checked against measurements in GaN."}], "members": [{"member": "AlN", "r²SCAN+rVV10": 6.8, "r²SCAN": 6.4, "PBEsol": 7.7, "LDA": 8.1, "HSE06": 7.0}, {"member": "GaN", "r²SCAN+rVV10": 1.8, "r²SCAN": 1.6, "PBEsol": 1.6, "LDA": 1.8, "HSE06": 1.8}, {"member": "Al0.75Sc0.25N", "r²SCAN+rVV10": 22.5, "r²SCAN": 21.8, "PBEsol": 25.7, "LDA": 26.8, "HSE06": 23.0}, {"member": "Al0.67Sc0.33N", "r²SCAN+rVV10": 23.5, "r²SCAN": 22.7, "PBEsol": 27.3, "LDA": 28.4, "HSE06": 24.0}], "agreement": {"margin": 0.15, "all methods": {"on_each_member's_sign": {"agree": 4, "disagree": 0}, "on_each_pair's_order": {"agree": 6, "disagree": 0}}, "r²SCAN against r²SCAN+rVV10": {"on_each_member's_sign": {"agree": 4, "disagree": 0}, "on_each_pair's_order": {"agree": 6, "disagree": 0}, "mean_difference": -0.525, "mean_absolute_difference_as_percent_of_the_mean_size": 3.8, "mean_absolute_difference_in_changes_between_members_as_percent_of_their_mean_size": 2.6}, "PBEsol against r²SCAN+rVV10": {"on_each_member's_sign": {"agree": 4, "disagree": 0}, "on_each_pair's_order": {"agree": 6, "disagree": 0}, "mean_difference": 1.93, "mean_absolute_difference_as_percent_of_the_mean_size": 14.8, "mean_absolute_difference_in_changes_between_members_as_percent_of_their_mean_size": 17.7}, "LDA against r²SCAN+rVV10": {"on_each_member's_sign": {"agree": 4, "disagree": 0}, "on_each_pair's_order": {"agree": 6, "disagree": 0}, "mean_difference": 2.62, "mean_absolute_difference_as_percent_of_the_mean_size": 19.2, "mean_absolute_difference_in_changes_between_members_as_percent_of_their_mean_size": 21.9}, "HSE06 against r²SCAN+rVV10": {"on_each_member's_sign": {"agree": 4, "disagree": 0}, "on_each_pair's_order": {"agree": 6, "disagree": 0}, "mean_difference": 0.3, "mean_absolute_difference_as_percent_of_the_mean_size": 2.2, "mean_absolute_difference_in_changes_between_members_as_percent_of_their_mean_size": 2.2}}}, {"quantity": "the wurtzite phase's C33, in GPa", "methods_and_checks": [{"for": ["AlN", "Al0.75Sc0.25N", "Al0.67Sc0.33N"], "about": "DFT, for one domain at 0 K, from structures that the learned potential PET-MAD proposed. Each functional has its own relaxations. Against measurements, the stiffness of stress-free cells in r²SCAN+rVV10 had errors of −16 to +14% (19 values) in AlN and its alloys."}, {"for": ["GaN"], "about": "DFT, for one domain at 0 K, from structures that the learned potential PET-MAD proposed. Each functional has its own relaxations. Against measurements, the stiffness of stress-free cells in r²SCAN+rVV10 had errors of −2 to +5% (5 values) in GaN."}], "members": [{"member": "AlN", "r²SCAN+rVV10": 324.0, "r²SCAN": 325.0, "PBEsol": 299.0, "LDA": 312.0, "HSE06": 323.0}, {"member": "GaN", "r²SCAN+rVV10": 350.0, "r²SCAN": 347.0, "PBEsol": 332.0, "LDA": 354.0, "HSE06": 349.0}, {"member": "Al0.75Sc0.25N", "r²SCAN+rVV10": 179.0, "r²SCAN": 180.0, "PBEsol": 157.0, "LDA": 161.0, "HSE06": 178.0}, {"member": "Al0.67Sc0.33N", "r²SCAN+rVV10": 172.0, "r²SCAN": 173.0, "PBEsol": 150.0, "LDA": 154.0, "HSE06": 171.0}], "agreement": {"margin": 1.5, "all methods": {"on_each_member's_sign": {"agree": 4, "disagree": 0}, "on_each_pair's_order": {"agree": 6, "disagree": 0}}, "r²SCAN against r²SCAN+rVV10": {"on_each_member's_sign": {"agree": 4, "disagree": 0}, "on_each_pair's_order": {"agree": 6, "disagree": 0}, "mean_difference": 0.0, "mean_absolute_difference_as_percent_of_the_mean_size": 0.6, "mean_absolute_difference_in_changes_between_members_as_percent_of_their_mean_size": 1.8}, "PBEsol against r²SCAN+rVV10": {"on_each_member's_sign": {"agree": 4, "disagree": 0}, "on_each_pair's_order": {"agree": 6, "disagree": 0}, "mean_difference": -21.8, "mean_absolute_difference_as_percent_of_the_mean_size": 8.5, "mean_absolute_difference_in_changes_between_members_as_percent_of_their_mean_size": 3.1}, "LDA against r²SCAN+rVV10": {"on_each_member's_sign": {"agree": 4, "disagree": 0}, "on_each_pair's_order": {"agree": 6, "disagree": 0}, "mean_difference": -11.0, "mean_absolute_difference_as_percent_of_the_mean_size": 5.1, "mean_absolute_difference_in_changes_between_members_as_percent_of_their_mean_size": 10.6}, "HSE06 against r²SCAN+rVV10": {"on_each_member's_sign": {"agree": 4, "disagree": 0}, "on_each_pair's_order": {"agree": 6, "disagree": 0}, "mean_difference": -1.0, "mean_absolute_difference_as_percent_of_the_mean_size": 0.4, "mean_absolute_difference_in_changes_between_members_as_percent_of_their_mean_size": 0.0}}}]}